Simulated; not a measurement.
{"formula": "TiZn16", "space_group": "Cmcm", "property": "orbital make-up of the electronic states", "method": {"name": "r²SCAN, with Löwdin's projections of the states", "program": "our DFT code", "known_error": "In our tests on 61 crystals, our DFT code and VASP agreed within 0.05 eV on a centre and 1 point on a share nine times in ten, but another choice of orbitals often changes a share by 10 to 60% of itself, and typically moves a centre by 0.1 eV, or by 0.3 for an early metal's d and 0.7 for a metal's p."}, "notes": ["Our DFT code projects the states on free atoms' orbitals, made orthogonal by Löwdin's method, and our own script averages over energy, so counts and shares are approximate.", "A shell's centre is the mean energy of the middle 80% of its filled states, over all its element's atoms, and its marks are the means around their 10% and 90% points. Its count includes its share of the bonds, so a formally empty shell has one too.", "In our tests against measurement (in arXiv:1505.05245 and arXiv:2007.11150), r²SCAN put the d states of Zn and Cd 1.6 to 3.2 eV too high.", "Energies are from the Fermi level, and states are counted down to −17 eV. A shell may have gaps between its marks, so its centre is a mean and needn't be a level. Weight in a distant band can pull a mark far out, and the centre too.", "Densities of states are of both spins, and are converged to about 5%, except beside narrow peaks and in dips. Those at the Fermi level are averaged over about 0.1 eV, so beside a steep edge they take in its tail."], "caution": "Some of these results are doubtful; see the notes after them.", "values": {"filled_shells": {"Ti 3d": {"electrons_per_atom": 3.6, "centre_eV": -1.48, "lower_mark_eV": -5.0, "upper_mark_eV": -0.3}, "Zn 3d": {"electrons_per_atom": 10.0, "centre_eV": -7.88, "lower_mark_eV": -8.6, "upper_mark_eV": -7.3}}, "states_at_the_fermi_level_per_eV_per_atom": 0.24, "mean_states_per_eV_per_atom_in_ranges_from_the_fermi_level": {"−1.5 to 0 eV": 0.31, "−0.3 to 0 eV": 0.29, "0 to 0.3 eV": 0.22, "0 to 1.5 eV": 0.28}, "shares_at_the_fermi_level_percent": {"Ti 3d": 28, "Zn 3d": 2, "the rest": 70}, "states_at_the_fermi_level_per_eV_per_atom_of_its_element": {"Ti 3d": 1.14, "Zn 3d": 0.006}}, "structure": {"cell": {"a": 7.54, "b": 11.251, "c": 11.583}, "sites": [["Ti", "4c", 0, 0.0466, 0.25], ["Zn", "4a", 0, 0, 0], ["Zn", "4c", 0, 0.2875, 0.25], ["Zn", "8f", 0, 0.1762, 0.64], ["Zn", "8f", 0, 0.381, 0.5328], ["Zn", "8g", 0.1662, 0.6445, 0.25], ["Zn", "16h", 0.1682, 0.186, 0.0695], ["Zn", "16h", 0.2025, 0.4471, 0.1356]], "relaxed_in": "r²SCAN", "starting_structure": "a measured one from the Crystallography Open Database"}, "ground_state": {"method": "r²SCAN", "program": "our DFT code", "energy_above_hull_meV_per_atom": 0, "magnetic_order": "none"}, "notes_on_the_results": {"notes": ["Within 1.5 eV of the Fermi level the density of states, per eV and atom and averaged over about 0.1 eV, is highest (0.44) at the upper end of that range. Within 1.5 eV of the Fermi level it is lowest (0.19) at +0.55 eV.", "The rest of the states lies in shells that aren't named, such as most elements' outer s, or in no orbital, as between the atoms. At the Fermi level it is so large that the named shells are a poor description. Most metals' empty p shells aren't projected on, so their neighbours' counts and shares take in part of that weight.", "The remaining notes are on the crystal's structure and ground state.", "Its volume ends 5% smaller than in the measured structure from which it began, which is beyond the usual error."]}, "run_times": {"this_property": ["Our DFT code, r²SCAN single point with density of states (34 atoms, 108 k-points, 726-point k-mesh for the density of states): 2.1 min on 16 vCPUs (AMD EPYC)."]}}